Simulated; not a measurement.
{"formula": "KPrTe4", "space_group": "P4/nbm", "property": "electric field gradients and quadrupole couplings", "method": {"name": "r²SCAN+rVV10", "program": "our DFT code", "known_error": "In our tests on 74 crystals, 83 quadrupole couplings of various elements lay typically 10% from the measured ones, and within 25% four times in five, though small ones can be far off."}, "notes": ["The gradients are for atoms at rest. Vzz is the tensor's principal value of largest size. A coupling is the size of eQVzz/h, for the isotope's tabulated quadrupole moment Q (Stone, IAEA, INDC(NDS)-0833, 2021).", "Spin–orbit coupling is left out, which can move the gradients at and beside Te. In our tests it moved some heavy elements' by next to nothing, and Bi's in Bi₂Se₃ by over half.", "Any hyperfine field from the 4f moments of Pr is left out.", "The remaining notes are on the crystal's structure and ground state.", "Pr is calculated as trivalent, with its 4f electrons held in the core, so their moment and levels are left out. Its PAW file is pslibrary's, regenerated with an added f projector that was set by agreement with VASP.", "Without spin–orbit coupling, a narrow gap in r²SCAN+rVV10 of a compound of Sb, Te, Hg or Tl can be too wide as well as too narrow.", "The ground state's values with spin–orbit coupling are our DFT code's without it, plus the changes that VASP finds in r²SCAN, since our DFT code can't add it with our PAW files that hold 4f electrons in the core."], "values": {"sites": {"K": {"Vzz_1e21_V_per_m2": -0.26, "asymmetry": 0.0, "Vzz_axis": "along c", "isotope": "39K", "quadrupole_coupling_size_MHz": 0.381, "highest_NQR_line_MHz": 0.19}, "Pr": {"Vzz_1e21_V_per_m2": null}, "Te": {"Vzz_1e21_V_per_m2": 72.6, "asymmetry": 0.15}}}, "structure": {"origin_choice": 2, "cell": {"a": 6.946, "c": 8.707}, "sites": [["K", "2a", 0.25, 0.25, 0], ["Pr", "2b", 0.25, 0.25, 0.5], ["Te", "8m", 0.1078, 0.8922, 0.2789]], "relaxed_in": "r²SCAN+rVV10", "starting_structure": "a measured one from the Crystallography Open Database"}, "ground_state": {"method": "r²SCAN+rVV10", "program": "our DFT code", "energy_above_hull_meV_per_atom": 0, "magnetic_order_without_4f_moments": "none"}, "notes_on_the_results": {"notes": ["In 10²¹ V/m², Vzz comes out as +2.14 (asymmetry 0.00) at Pr. That isn't given as a value, since the 4f electrons are frozen as a round shell, which leaves out their own gradient."]}, "run_times": {"this_property": ["Our DFT code, r²SCAN+rVV10 single point with electric field gradients (12 atoms, 96 k-points): 23 s on 4 vCPUs (AMD EPYC)."]}}